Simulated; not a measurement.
{"formula": "SiO2", "space_group": "I-42d", "property": "vacancy", "of": {"defect": "Si vacancy", "charge": 0}, "method": {"name": "r²SCAN supercell, relaxed in a fixed cell", "program": "dft", "known_error": "In 25 pure metals the vacancy's energy was 0.3 eV from the measured one on average and up to 1.1 eV off, and five vacancies other than O's in compounds with a gap were 0.2 to 1.1 eV too low; no alloy or metallic compound was checked, and of magnetic compounds only two oxides, whose O vacancies were 0.3 and 0.9 eV too high."}, "notes": ["Only the neutral defect was calculated, though in a crystal with a gap a charged one may cost less.", "The remaining notes are on the crystal's structure and ground state.", "A real form can lie above another if it is made at high pressure or temperature. DFT can also misrank two forms, as r²SCAN puts rutile above anatase, and hcp Co above bcc.", "The gap in r²SCAN is typically 20 to 30% too narrow, by our tests."], "caution": "The crystal's structure or ground state is in some doubt; see the notes after the results.", "values": {"formation_energy_with_its_atom_put_in_its_element_eV": null, "element_as": null, "change_of_net_moment_muB": null}, "structure": {"cell": {"a": 4.951, "c": 7.315}, "sites": [["Si", "4a", 0, 0, 0], ["O", "8d", 0.0972, 0.25, 0.125]], "relaxed_in": "r²SCAN", "starting_structure": "a calculated one from the Materials Project"}, "ground_state": {"method": "r²SCAN", "program": "dft", "energy_above_hull_meV_per_atom": 6, "magnetic_order": "none"}, "notes_on_the_results": {"notes": ["Its energy isn't settled. Of the 43 atoms over 5.0 Å away, it moves 8 by more than the 0.5 Å that is allowed. The largest such move is O's 1.12 Å, so the supercell may be too small for it, or the crystal unstable. In a supercell of 72 atoms that repeats every 10.1 Å, the calculation gave 14.25 eV for the vacancy, against Si (space group Fd-3m). Relaxed again without the vacancy, the supercell stays 0.16 eV above the undistorted crystal, so the vacancy is set against the undistorted one, with only 0.05 eV taken off for that. A lone vacancy's energy in this crystal may be very different, so nothing here counts as a value. A learned potential (PET-OMat) gave DFT its first guess. Four further starting structures for DFT had a new bond or two between the vacancy's anions. Those gave no clearly lower form.", "The remaining notes are on the crystal's structure and ground state.", "The crystal lies 6 meV per atom above another structure of this formula, a measured one (COD 9005017) in space group P3_221."]}, "run_times": {"this_property": ["The learned potential PET-OMat, relaxations of a supercell with a vacancy (71 atoms, 1 defect position): 5.2 min on 16 vCPUs (AMD EPYC).", "r²SCAN relaxation in a fixed cell, 8 runs (9 k-points): from 30 s (72 atoms, 8 steps) to 1.7 min (71 atoms, 23 steps) on 16 vCPUs (AMD EPYC), summing to 9.4 min.", "r²SCAN single point, 16 runs: from 16 s (71 atoms, 9 k-points) to 49 s (71 atoms, 9 k-points, spin-polarised) on 16 vCPUs (AMD EPYC), summing to 8.0 min.", "r²SCAN single point, 2 runs (6 atoms): 5 s (6×6×6 k-mesh) and 5 s (108 k-points) on 4 vCPUs (AMD EPYC).", "Together these used 6.1 vCPU-hours.", "Its runs, timed or not, include those on the perfect crystal, but not any shared ones behind its element's energy."]}}